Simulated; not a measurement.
{"formula": "CsCeSeS", "space_group": "P-6m2", "property": "Bader charges", "method": {"name": "r²SCAN+rVV10, with Bader's analysis of the density", "program": "our DFT code", "known_error": "In our tests on over 100 crystals, our DFT code's and VASP's mean charges of an element differed by 0.01 e in the median, and by about 0.3 e at most, in perchlorates, where our DFT code's match a calculation with all the electrons."}, "notes": ["A Bader charge is not an oxidation state: in a salt it's usually smaller, and in an alloy it also counts how the atoms share the space.", "Our own script averages the atoms' charges, and gives any maximum of the density on a bond between two like atoms of a non-metal or metalloid to those atoms.", "The remaining notes are on the crystal's structure and ground state.", "r²SCAN leaves the 4f electron of trivalent Ce at the Fermi level, which can make an insulator a metal. A partly filled 4f shell has several states in r²SCAN, and a calculation can end in one that is up to 0.1 eV per atom above the lowest.", "Beside the open 4f shell of trivalent Ce, Eu or Yb, the gap in r²SCAN+rVV10 usually opens at the 4f levels, and was 4 to 8 times too narrow in our tests on five oxides.", "r²SCAN+rVV10 can choose the wrong magnetic order, or give one to a crystal that really has none."], "caution": "The crystal's structure or ground state is in some doubt; see the notes after the results.", "structure": {"cell": {"a": 4.326, "c": 16.322}, "sites": [["Cs", "1a", 0, 0, 0], ["Cs", "1d", "1/3", "2/3", 0.5], ["Ce", "2i", "2/3", "1/3", 0.2422], ["Se", "2g", 0, 0, 0.3425], ["S", "2h", "1/3", "2/3", 0.1525]], "relaxed_in": "r²SCAN+rVV10", "starting_structure": "a calculated one from the Open Quantum Materials Database"}, "values": {"mean_charges_e": {"Cs": 0.78, "Ce": 1.85, "Se": -1.28, "S": -1.35}, "mean_basin_volumes_Å3": {"Cs": 37.9, "Ce": 21.3, "Se": 38.4, "S": 34.6}}, "ground_state": {"method": "r²SCAN+rVV10", "program": "our DFT code", "energy_above_hull_meV_per_atom": 3, "magnetic_order": "ferromagnetic", "kind_of_order_is_decided_in_this_method": false}, "notes_on_the_results": {"notes": ["The remaining notes are on the crystal's structure and ground state.", "The magnetic order is undecided, since the lowest states are too close to rank with confidence.", "The gap depends on the order: in r²SCAN+rVV10 and on the same k-points, another state, with opposed spins and no net moment, has a gap that is 0.08 eV wider."]}, "run_times": {"this_property": ["Our DFT code, r²SCAN+rVV10 single point with Bader charges (8 atoms, 432 k-points, spin-polarised): 58 s on 16 vCPUs (Intel Xeon)."]}}